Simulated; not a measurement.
{"formula": "Cu2HgSnTe2Se2", "space_group": "C2", "property": "surface energy and work function", "of": {"face": "(1 0 0)", "termination": "half a plane of Cu, with TeSe at 1.27 Å beneath it as cut"}, "method": {"name": "r²SCAN+rVV10 on a slab", "program": "dft", "known_error": "In our r²SCAN tests, work functions were 0.2 eV too low on average and up to 0.7 (37 faces of 16 crystals), and five elements' mean surface energies within 21% of measurement; compounds' are untested."}, "notes": ["The surface stress is rough: in our test on one face of a metal, it went from 0.8 to 1.9 N/m with the mesh and the thickness.", "The cut leaves half of one plane on each side, and a face that ends in a whole plane can have very different values.", "The cut breaks 5.5 Cu–Se (2.40 Å) and 5.5 Cu–Te (2.57 Å) bonds per nm², for the two new faces together.", "The slab is bare and stoichiometric. A learned potential (PET-OMat) chose its cut and starting positions, from which r²SCAN+rVV10 relaxed it. A reconstruction may have been missed, and no other thickness was tried.", "The values leave out spin–orbit coupling.", "The remaining notes are on the crystal's structure and ground state.", "r²SCAN+rVV10 puts Cu's and Ag's filled d levels too high, so such a compound's gap is typically 0.6 to 1.1 eV too narrow, and can close."], "caution": "Some of these results are doubtful; see the notes after them.", "values": {"surface_energy_J_per_m2": 0.4, "work_function_eV": null, "tensile_surface_stress_averaged_over_directions_N_per_m": 0.2, "outer_atoms_move_out_from_slab_middle_A": {"Cu": -1.25}}, "structure": {"cell": {"a": 13.254, "b": 6.028, "c": 6.018, "beta": 116.4}, "sites": [["Cu", "4c", 0.2499, 0, 0.2766], ["Hg", "2a", 0, 0.4976, 0], ["Sn", "2b", 0, 0.0284, 0.5], ["Te", "4c", 0.1451, 0.7609, 0.8873], ["Se", "4c", 0.14, 0.2514, 0.3918]], "relaxed_in": "r²SCAN+rVV10", "starting_structure": "a calculated one from the Open Quantum Materials Database", "slab": {"atoms": 24, "thickness_A": 17.8, "surface_cell": {"a": 6.03, "b": 6.02, "gamma": 90.0}}}, "ground_state": {"method": "r²SCAN+rVV10", "program": "dft", "energy_above_hull_meV_per_atom": 23, "magnetic_order": "none"}, "notes_on_the_results": {"notes": ["The crystal has next to no gap, but the slab has one of 0.35 eV, and its Fermi level is taken at the middle of that. So its levels are unreliable, and aren't given as values.", "Relaxing moves Cu atoms by up to 1.3 Å, so the values are of a face that has rearranged, and may no longer end as it was cut."]}, "run_times": {"this_property": ["The learned potential PET-OMat, first guess at the structure, which DFT may not use (8 atoms): 9 s on 4 vCPUs (Intel Xeon).", "The learned potential PET-OMat, screening and relaxations of candidate slabs, 3 runs (at most 112 atoms): from 40 s (1 face) to 3.1 min (15 faces) on 16 vCPUs, summing to 5.2 min.", "r²SCAN+rVV10 relaxation in a fixed cell, 5 runs (cell with vacuum): from 1.9 min (24 atoms, 36 k-points, 7 steps) to 4.4 min (48 atoms, 18 k-points, 7 steps) on 16 vCPUs (AMD EPYC), summing to 15 min.", "r²SCAN+rVV10 single point, 10 runs: from 51 s (8 atoms, 891 k-points) to 3.7 min (48 atoms, 45 k-points, cell with vacuum) on 16 vCPUs (AMD EPYC), summing to 22 min.", "r²SCAN+rVV10 single point with band energies, 3 runs (cell with vacuum): from 96 s (24 atoms, 81 k-points, bands at 16 k-points) to 4.2 min (48 atoms, 40 k-points, bands at 17 k-points) on 16 vCPUs (AMD EPYC), summing to 9.7 min.", "Together these used 14 vCPU-hours.", "These runs were for 5 cuts of its faces together."]}}